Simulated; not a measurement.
{"formula": "ZrO2", "space_group": "Pca2_1", "property": "point defect", "of": {"defect": "Si on O's site", "site": ["O", "4a", 0.1342, 0.4323, 0.3582]}, "method": {"name": "HSE06 supercell at one k-point, with the atoms relaxed from where r²SCAN left them after a search in PBEsol, and corrected for its size, with r²SCAN's changes of energy in a larger supercell of 192 atoms", "program": "VASP 6.6.1, with our DFT code for the band gap and the permittivities, and pydefect 0.10.1 for the correction", "known_error": "This sort of defect wasn't checked systematically, but donors' levels deeper than 0.1 eV were 0.3 eV from measured ones on average, and anion vacancies' 0.5 eV; those tests had no larger supercell and no relaxation in the hybrid. This method failed a later check on impurities of many sorts, though it would have passed without the cases in Ge. It missed 11 of 52 measured levels, and we allowed at most a fifth. With each missed one put at a band edge, it was off by 17% of the gap on average, and a guess of mid-gap by 24%. That leaves out 54 more, which it hadn't settled or hadn't been run for. Of the 33 in hosts other than Ge it missed 2, and was off by 9%, against that guess's 24%."}, "notes": ["The remaining notes are on the crystal's structure and ground state.", "The gap in r²SCAN is typically 20 to 30% too narrow, by our tests."], "caution": "Some of these results are doubtful; see the notes after them.", "structure": {"cell": {"a": 5.287, "b": 5.073, "c": 5.098}, "sites": [["Zr", "4a", 0.0306, 0.2336, 0], ["O", "4a", 0.1342, 0.4323, 0.3582], ["O", "4a", 0.2294, 0.9637, 0.7512]], "relaxed_in": "r²SCAN", "starting_structure": "a calculated one from the Materials Project"}, "values": {"host_band_gap_eV": 5.51, "stable_charges": [4, 2, 0, -2], "further_charges_may_be_stable": true, "transition_levels": [{"charges": "+4/+2", "above_valence_band_eV": 3.47, "below_conduction_band_eV": 2.03}, {"charges": "+2/0", "above_valence_band_eV": 3.94, "below_conduction_band_eV": 1.56}, {"charges": "0/-2", "above_valence_band_eV": 4.55, "below_conduction_band_eV": 0.95}]}, "ground_state": {"method": "r²SCAN", "program": "our DFT code", "energy_above_hull_meV_per_atom": 17, "magnetic_order": "none"}, "notes_on_the_results": {"notes": ["Charges from +4 to −2 were calculated, in a supercell of 96 atoms whose images lie 10.6 Å apart. There, at one mean-value k-point, away from Γ, VASP relaxed 103 defect structures with PBEsol, and then, with r²SCAN, the best at each charge that the defect held. A relaxation stops, often at its first step in the second functional, once it is predicted to gain under 4 meV more in the first or 8 meV in the second, and that gain is counted. One that runs out of steps may have up to 50 meV left. The size correction (after Kumagai and Oba) uses a static permittivity of 22 to 28 by axis. Each of two sites of O had its own search through the charges. The numbers here are for the site O1, on which the defect costs least in r²SCAN, to within 0.05 eV, at a charge of 0.", "VASP then relaxed the perfect cell and seven of the defect's structures in HSE06, on the same lattice. The perfect cell's atoms moved by up to 0.02 Å, which gained 0.04 eV, and the defect's structures were given the same moves beforehand. The valence-band top is the perfect cell's highest level, moved by r²SCAN's step from its k-point to the true top. The gap of 5.51 eV is HSE06's by our DFT code on r²SCAN's structure, plus the 0.01 eV by which relaxing widened it at the cell's k-point.", "With r²SCAN, VASP also relaxed the states that are stable or nearly so in a larger supercell, of 192 atoms whose images lie 14.4 Å apart, and corrected them likewise. That changed their energies by +0.29 eV at +4, +0.11 eV at +3, +0.01 eV at +2, 0.00 eV at +1, −0.02 eV at 0, −0.02 eV at −1 and 0.00 eV at −2. HSE06 wasn't run in that cell, and its energies at those charges are given the same changes. A still larger cell might move a level by up to as much again, either way.", "As the Fermi level rises through the gap, the defect's charge goes from +4 to +2, then 0, then −2. (+4/+2) lies 3.47 eV above the valence-band top and 2.03 eV below the conduction-band bottom. It takes more than one electron at once (negative U), and there the charge +3 lies 0.29 eV higher. (+2/0) lies 3.94 eV above the valence-band top and 1.56 eV below the conduction-band bottom. It takes more than one electron at once, but there the charge +1 lies 0.02 eV higher, so near that a negative U isn't shown. (0/−2) lies 4.55 eV above the valence-band top and 0.95 eV below the conduction-band bottom. It takes more than one electron at once (negative U), and there the charge −1 lies 0.25 eV higher.", "Counting from the valence-band top, the study from r²SCAN's energies, in HSE06's gap of 5.50 eV on r²SCAN's structure, has (+4/+2) at 3.40 eV; (+2/+1) at 3.84 eV; (+1/0) at 3.87 eV; (0/−2) at 4.45 eV.", "At a charge of −2, it has 6 Zr at 2.42 to 2.91 Å and 6 O at 2.60 to 2.94 Å, where O had 3 Zr at 2.04 to 2.16 Å and 3 O at 2.54 to 3.00 Å, and lies 0.8 Å off the site. At a charge of 0, it has 1 O at 1.78 Å, where O had 3 Zr at 2.04 to 2.16 Å (of which 3 Zr are now 2.49 to 2.60 Å away), and lies 0.9 Å off the site. At a charge of +2, it has 2 O at 1.72 to 1.77 Å, where O had 3 Zr at 2.04 to 2.16 Å (of which 3 Zr are now 2.54 to 2.88 Å away), and lies 1.2 Å off the site. At a charge of +4, it has 4 O at 1.68 to 1.86 Å, where O had 3 Zr at 2.04 to 2.16 Å (of which 3 Zr are now 2.45 to 3.92 Å away), and lies 1.7 Å off the site.", "The defect's own relaxation in HSE06 gained 0.03 eV at +4, 0.04 eV at +3, 0.04 eV at +2, 0.02 eV at +1, 0.02 eV at 0, 0.03 eV at −1 and 0.02 eV at −2.", "The following capture's numbers are only for information, and aren't settled, since one of its two states isn't counted as stable. At a charge of +2 the defect can capture a hole from the valence-band top, which frees 3.18 eV. The atoms then move, by 4.3 amu^½ Å in mass-weighted distance, and give 1.09 eV to phonons, so the emission peaks at 2.09 eV. Of that relaxation, 0.35 eV is the correction for the cell's size, mostly for the ions' polarisation beyond it. The motion and its forces are only those within the cell. By the forces that set off that motion, the phonons' mean energy is 60 meV, and so the Huang–Rhys factor is 18. That makes the band 0.60 eV wide at half its height in the cold, and 0.66 eV at 300 K. The two states' parabolas cross 1.00 eV up, which is the classical barrier to capture without light. Any error in HSE06's gap passes into these energies. This capture is at the level (+3/+2), 3.18 eV above the valence-band top and 2.32 eV below the conduction-band bottom. That isn't among the levels above, since the state at a charge of +3 misses being stable by 0.29 eV where it comes nearest. In that state, with one unpaired electron and 35% of the atoms' spin on one Zr, it has 3 O at 1.70 to 1.84 Å, where O had 3 Zr at 2.04 to 2.16 Å (of which 3 Zr are now 2.68 to 3.06 Å away), and lies 1.5 Å off the site.", "The levels on the other site are only for information, and are from r²SCAN's energies in the first supercell, counted from HSE06's valence-band top. On O2 it costs 0.16 eV less in mid-gap, and has (+4/+2) at 3.69 eV; (+2/+1) at 4.08 eV; (+1/−2) at 4.49 eV.", "No charge more positive than +4 was calculated, though it may reach one, so a level may be missing. Only the nearest neighbours are listed, so longer bonds may be left out. An element's sites are numbered in the order in which the structure lists them.", "HSE06 often makes so wide a gap too narrow, by a few tenths of an eV or, in the widest, by over 2 eV, so levels may lie further from one edge or both than is given, and one just inside the true gap may be missed.", "The functionals r²SCAN and HSE06 agree that this defect can turn positive (a donor level) or negative (an acceptor level), but not on its charges: in r²SCAN it is stable at a charge of +4, +2, +1, 0 and −2; in HSE06 at +4, +2, 0 and −2. A level counts here however deep it is, and needn't dope the crystal. Further charges may be stable in each. Of the levels that can be compared, (0/−2) differs most: r²SCAN and HSE06 put it 81% and 83% of the way up their gaps, and differ by 2% of the gap. These results aren't independent: the hybrid starts from r²SCAN's structures and spins and tries no other charge, and r²SCAN takes HSE06's band edges. The defect wasn't calculated in DD-RSH-CAM.", "The remaining notes are on the crystal's structure and ground state.", "The crystal lies 17 meV per atom above another structure of this formula, a measured one (COD 2300296) in space group P2_1/c."]}, "run_times": {"this_property": ["Our DFT code, r²SCAN single point (12 atoms, 72 k-points): 4 s on 4 vCPUs (AMD EPYC).", "Our DFT code, HSE06 single point with band energies (12 atoms, 36 k-points, bands at 8 k-points): 55 s on 16 vCPUs (Intel Xeon).", "Our DFT code, r²SCAN single point with band energies (12 atoms, 128 k-points, bands at 4 k-points): 6 s on 4 vCPUs (AMD EPYC).", "Our DFT code, r²SCAN DFPT Γ-point phonons, permittivity and Born charges with their ground state (12 atoms, 72 k-points, further k-points of its own for the field's response): 13 s on 16 vCPUs (AMD EPYC).", "pydefect, finite-size charge corrections, 105 runs: 2 to 4 s each on 4 vCPUs (AMD EPYC), summing to 5.3 min.", "Its runs, timed or not, include those on the perfect crystal, and the semilocal search for the defect's structures."]}}